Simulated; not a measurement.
{"formula": "KTlAgBr6", "space_group": "C2", "property": "band gap", "method": {"name": "HSE06, without phonons or spin–orbit coupling, but for the values that name the coupling", "program": "dft", "known_error": "We have no test on such magnets, and in our tests on 44 magnetic insulators of 3d metals HSE06 missed the measured gap by 0.7 eV on average."}, "notes": ["Whether the gap is direct is judged in the zone of the magnetic cell, which is twice as large as the crystal's primitive cell and folds its bands.", "That is with the moments along c, and is only an estimate, since a magnet's band edges may be other states in the two methods.", "The remaining notes are on the crystal's structure and ground state.", "r²SCAN+rVV10 can choose the wrong magnetic order, or give one to a crystal that really has none."], "values": {"band_gap_eV": 1.15, "gap_type": "indirect", "least_direct_gap_eV": 1.3, "band_gap_with_spin_orbit_eV": 1.13, "sizes_of_the_largest_moments_within_atomic_spheres_μB": {"Ag": 0.33, "Br": 0.13}}, "structure": {"cell": {"a": 7.529, "b": 11.587, "c": 6.908, "beta": 96.37}, "sites": [["K", "2a", 0, 0, 0], ["Tl", "2b", 0, 0.6653, 0.5], ["Ag", "2b", 0, 0.3158, 0.5], ["Br", "4c", 0.12, 0.4788, 0.7394], ["Br", "4c", 0.1861, 0.8022, 0.7555], ["Br", "4c", 0.1914, 0.1621, 0.7053]], "relaxed_in": "r²SCAN+rVV10", "starting_structure": "a calculated one from the Alexandria database"}, "ground_state": {"method": "r²SCAN+rVV10", "program": "dft", "energy_above_hull_meV_per_atom": 45, "band_gap_eV": 0.41, "band_gap_with_spin_orbit_eV": 0.39, "magnetic_order": "antiferromagnetic"}, "notes_on_the_results": {"notes": ["The gap with spin–orbit coupling is HSE06's, less the 0.02 eV that the coupling takes from the gap in r²SCAN+rVV10 on this structure.", "The coupling changes the ground state's gap by at most a third, and on average narrows its direct gaps by under a third of the least one, so the bands are taken not to be inverted by it."]}, "run_times": {"this_property": ["HSE06 single point with band energies (18 atoms, 12 k-points, bands at 10 k-points, spin-polarised): 79 s on 32 vCPUs (Intel Xeon)."]}}